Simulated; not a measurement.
{"formula": "Au2O(SeO3)2", "space_group": "Pba2", "property": "point defect", "of": {"defect": "Ni on Au's site"}, "method": {"name": "r²SCAN+rVV10 supercell at one k-point, searched from several starting structures in PBEsol, corrected for its size, and set against HSE06's band edges", "program": "VASP 6.6.1, with our DFT code for the band edges and the permittivity, and pydefect 0.10.1 for the correction", "known_error": "Twenty-nine levels of Ti to Cu, nearly all in tetrahedral semiconductors, were 0.2 eV from measured ones on average, but both in gaps of over 3.5 eV were 0.8 too high; formation energies were 0.5 eV off for Schottky and Frenkel pairs, nearly all in halides, and a like calculation of neutral oxygen vacancies was 0.8 eV off."}, "notes": ["Charges from +1 to −3 were calculated, in a supercell of 88 atoms whose images lie 10.5 Å apart. There, at one mean-value k-point, away from Γ, VASP relaxed 20 defect structures with PBEsol, and then, with r²SCAN+rVV10, the best at each charge that the defect held. A relaxation stops, often at its first step in the second functional, once it is predicted to gain under 4 meV more in the first or 8 meV in the second, and that gain is counted. One that runs out of steps may have up to 50 meV left. The size correction (after Kumagai and Oba) uses a static permittivity of 4.3 to 9.6 by axis.", "Where Ni has a partly filled d or f shell, its levels are less sure, since r²SCAN misplaces such a shell.", "The remaining notes are on the crystal's structure and ground state.", "In our tests on compounds of Rh, Ir, Pd, Pt or Au with oxygen or a halogen, the gap in r²SCAN+rVV10 was typically 30 to 50% narrower than HSE06's, which may itself be too wide."], "caution": "Some of these results are doubtful; see the notes after them.", "structure": {"cell": {"a": 6.911, "b": 11.419, "c": 3.977}, "sites": [["Au", "4c", 0.1927, 0.0645, 0], ["Se", "4c", 0.1059, 0.3271, 0.2644], ["O", "2a", 0, 0, 0.6879], ["O", "4c", 0.0324, 0.2107, 0.0148], ["O", "4c", 0.1223, 0.6247, 0.3614], ["O", "4c", 0.1587, 0.4173, 0.9298]], "relaxed_in": "r²SCAN+rVV10", "starting_structure": "a calculated one from the Materials Project"}, "values": {"host_band_gap_eV": 3.0, "stable_charges": [0, -1], "transition_levels": [{"charges": "0/-1", "above_valence_band_eV": 1.91, "below_conduction_band_eV": 1.09}], "formation_energy_with_fermi_level_at_valence_band_top_eV": {"+1": 1.54, "0": 1.46, "-1": 3.37}, "formation_energy_with_fermi_level_in_mid_gap_eV": 1.46, "growth_for_these_energies": {"chemical_potentials_from_elements_at_0_K_eV": {"Ni": -2.69, "Au": 0.0}, "in_equilibrium_with": ["elemental Au", "solid Au₂O₃ from the Materials Project", "solid NiAuO₂ from the Materials Project"]}, "unpaired_electrons": {"0": 1, "-1": 0}, "capture_of_a_carrier": {"charge_before": -1, "captures": "hole", "zero_phonon_line_eV": 1.91, "relaxation_energy_eV": 0.19, "mean_phonon_energy_meV": 80, "huang_rhys_factor": null, "classical_barrier_to_nonradiative_capture_eV": 3.95, "emission_peak_if_radiative_eV": 1.72, "emission_width_at_300_K_eV": 0.3}}, "ground_state": {"method": "r²SCAN+rVV10", "program": "our DFT code", "energy_above_hull_meV_per_atom": 5, "magnetic_order": "none"}, "notes_on_the_results": {"notes": ["Aligned by the mean electrostatic potential, HSE06's valence-band top lies 0.88 eV below r²SCAN+rVV10's, and its conduction-band bottom 0.48 eV above r²SCAN+rVV10's, whose gap is 1.64 eV with the supercell's settings. These values leave out spin–orbit coupling, which widens the ground state's gap by 0.03 eV. Unless it is said below, a deep level stays put while those edges move, so its depth changes by that edge's shift.", "No positive state was found to be stable in the gap (though the crossing (+1/0) lies only 0.08 eV inside the valence band).", "At a charge of −1, it has 4 O at 1.79 to 1.90 Å, where Au had 4 O at 1.96 to 2.04 Å. At a charge of 0, with one unpaired electron and 67% of the atoms' spin on one Ni, it has 4 O at 1.76 to 1.88 Å, where Au had 4 O at 1.96 to 2.04 Å.", "By these energies the crystal can't form from O₂ at 1000 K and 1 bar (−1.10 eV for O), so, of the growths that its competing phases allow, the one that needs the least of that gas is taken, whether or not it is the best. These energies put the crystal 5 meV per atom above its competing phases of other formulas, which is within the functional's error, so it is taken as level with them, which narrows the chemical potentials' range or fixes them.", "At a charge of −1 the defect can capture a hole from the valence-band top, which frees 1.91 eV. The atoms then move, by 2.1 amu^½ Å in mass-weighted distance, and give 0.19 eV to phonons, so the emission peaks at 1.72 eV. Of that relaxation, 0.10 eV is the correction for the cell's size, mostly for the ions' polarisation beyond it. The motion and its forces are only those within the cell. By the forces that set off that motion, the phonons' mean energy is 80 meV, and so the Huang–Rhys factor is 2.3. That makes the band 0.29 eV wide at half its height in the cold, and 0.30 eV at 300 K. The two states' parabolas cross 3.9 eV up, which is the classical barrier to capture without light. Any error in HSE06's gap passes into these energies. Stiff modes rule the phonons' mean energy, and far softer ones the atoms' motion, so that Huang–Rhys factor can't be trusted. This isn't the light of a transition within Ni's own d or f shells, which wasn't calculated. The hole is taken from its band's edge, though by this method it first traps itself in this crystal, by 0.26 eV, which would lower the zero-phonon line by as much. In our tests in GaN, this method's emission peaks were 0.15 to 0.9 eV too low.", "At a charge of +1, where it isn't stable, the last carriers may be the band's own, which only so small a cell holds near the defect. Only the nearest neighbours are listed, so longer bonds may be left out. HSE06 often makes so wide a gap too narrow, by a few tenths of an eV or, in the widest, by over 2 eV, so levels may lie further from one edge or both than is given, and one just inside the true gap may be missed. The edges' error also passes into the formation energies of charged states, and of those with a shallow or localised carrier."]}, "run_times": {"this_property": ["Our DFT code, r²SCAN single point, 2 runs (22 atoms): 20 s (30 k-points) and 49 s (120 k-points) on 4 vCPUs (AMD EPYC).", "Our DFT code, r²SCAN single point with band energies (22 atoms, 30 k-points, bands at 72 k-points): 19 s on 16 vCPUs (AMD EPYC).", "Our DFT code, r²SCAN single point with band energies, 3 runs (22 atoms): from 22 s (30 k-points, bands at 8 k-points) to 32 s (30 k-points, bands at 26 k-points) on 4 vCPUs (AMD EPYC), summing to 81 s.", "Our DFT code, HSE06 single point with band energies (22 atoms, 30 k-points, bands at 2 k-points): 1.9 min on 16 vCPUs (AMD EPYC).", "Our DFT code, r²SCAN DFPT Γ-point phonons, permittivity and Born charges with their ground state (22 atoms, 48 k-points, further k-points of its own for the field's response): 12 min on 4 vCPUs (Intel Xeon Platinum 8124M).", "pydefect, finite-size charge corrections, 22 runs: 2 to 4 s each on 4 vCPUs, summing to 54 s.", "Its runs, timed or not, include those on the perfect crystal, and any on an element, but not those behind its hull of competing phases."]}}